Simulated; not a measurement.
{"formula": "NaLi6TaO6", "space_group": "R-3m", "property": "band gap", "method": {"name": "HSE06, without phonons or spin–orbit coupling, but for the values that name the coupling", "program": "dft"}, "notes": ["The change that spin–orbit coupling makes to the gap is from HSE06 made self-consistent with it."], "structure": {"cell": {"a": 8.136, "c": 7.129}, "sites": [["Na", "3a", 0, 0, 0], ["Li", "18g", 0.3452, 0, 0.5], ["Ta", "3b", 0, 0, 0.5], ["O", "18h", 0.1192, 0.8808, 0.6541]], "relaxed_in": "r²SCAN", "starting_structure": "a calculated one, made by putting other elements into a structure from the Materials Project or the Crystallography Open Database and relaxing it with the learned potential PET-OMat"}, "values": {"band_gap_eV": 5.5, "gap_type": "direct", "valence_top_at": "Γ", "conduction_bottom_at": "Γ", "least_direct_gap_eV": 5.5, "band_gap_with_spin_orbit_eV": 5.5, "least_direct_gap_with_spin_orbit_eV": 5.5}, "ground_state": {"method": "r²SCAN", "program": "dft", "energy_above_hull_meV_per_atom": 19, "band_gap_eV": 4.57, "band_gap_with_spin_orbit_eV": 4.57, "magnetic_order": "none"}, "notes_on_the_results": {"on_the_method": {"known_error": "In our tests on 35 oxides of early transition metals to which it gave over 4 eV, HSE06's gap was always wider than the measured one, mostly an edge of absorption, by 1.0 eV on average."}}, "run_times": {"this_property": ["HSE06 single point with band energies (14 atoms, 54 k-points, bands at 2 k-points): 20 s on 16 vCPUs (Intel Xeon).", "HSE06 single point (14 atoms, 28 k-points): 5 s on 16 vCPUs (Intel Xeon).", "HSE06+SOC single point (14 atoms, 28 k-points): 33 s on 16 vCPUs (Intel Xeon).", "Together these used 15 vCPU-minutes."]}}